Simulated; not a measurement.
{"material": "amorphous Si₆₀B₄₀ at 2.215 g/cm³", "nominal_atomic_percent": {"B": 40.0, "Si": 60.0}, "how_its_cells_were_made": "Learned potentials (NEPs) cooled 6 melts of about 100 atoms (starting temperature 2300 to 2600 K) at 4.9 to 5.7 K/ps, at the stated density. Of several coolings of each, the amorphous one of lowest energy was annealed by the learned potential PET-MAD. The amorphous ones were 6 from NEP89. VASP, in r²SCAN+rVV10 without spin, then relaxed each glass's atoms at 0 K. Springs hindered gas molecules from forming while it was hot. The density is an input. So fast a quench leaves far more dangling bonds than a real film has, and the composition may really crystallise or unmix.", "cell": "Number 6 of 6. One cell's values scatter about the glass's.", "atoms_in_the_cell": {"B": 40, "Si": 60}, "structure": {"method": "A learned potential's quench, last relaxed in r²SCAN+rVV10 by our DFT code.", "cubic_cell_side_angstrom": 11.665, "positions_angstrom": {"B": [[10.06, 3.81, 11.57], [3.92, 5.89, 5.21], [0.71, 3.9, 8.74], [10.15, 2.02, 11.53], [9.17, 5.48, 6.24], [2.46, 3.25, 5.3], [11.46, 8.52, 11.06], [11.1, 2.9, 1.09], [9.64, 11.31, 7.88], [10.27, 1.39, 1.56], [8.0, 0.56, 8.01], [9.4, 9.72, 8.9], [10.03, 4.27, 1.66], [2.79, 4.74, 4.39], [2.32, 3.38, 8.92], [7.39, 2.22, 7.86], [8.57, 2.78, 11.29], [1.05, 4.26, 5.19], [5.91, 1.06, 3.27], [8.7, 1.72, 2.36], [9.05, 9.6, 7.14], [10.47, 6.33, 7.08], [8.47, 4.16, 0.75], [3.5, 3.17, 3.94], [8.43, 11.21, 6.64], [8.99, 11.43, 9.43], [8.75, 1.22, 0.62], [11.01, 0.66, 7.39], [7.85, 9.06, 8.36], [6.32, 2.16, 4.57], [10.6, 11.11, 4.2], [7.7, 2.55, 1.13], [7.57, 1.09, 3.62], [9.22, 4.07, 5.33], [7.48, 6.32, 6.72], [10.4, 8.63, 9.76], [4.95, 2.42, 3.54], [8.84, 5.67, 7.86], [10.21, 2.8, 2.63], [8.56, 3.48, 2.36]], "Si": [[3.31, 8.93, 10.07], [6.19, 8.99, 2.1], [4.56, 10.34, 7.17], [3.19, 8.48, 7.81], [4.65, 1.4, 11.07], [5.11, 4.31, 1.12], [1.1, 9.02, 6.96], [4.03, 6.76, 10.71], [2.4, 2.06, 10.48], [6.36, 10.79, 3.6], [3.1, 6.18, 7.12], [0.94, 5.89, 3.98], [2.25, 1.27, 4.5], [8.61, 11.0, 11.4], [1.51, 2.69, 1.02], [11.05, 6.0, 2.13], [3.64, 4.94, 9.15], [7.74, 5.84, 4.7], [4.67, 10.63, 11.05], [10.95, 2.65, 7.98], [3.9, 7.82, 4.47], [10.63, 0.98, 9.86], [7.27, 2.86, 9.72], [5.74, 2.07, 1.42], [10.93, 3.25, 4.53], [7.66, 3.59, 4.13], [7.67, 7.21, 2.71], [11.51, 0.99, 5.21], [11.3, 4.92, 10.29], [1.37, 9.77, 11.08], [2.91, 4.46, 2.09], [5.29, 3.76, 10.4], [10.96, 9.13, 4.3], [8.86, 3.61, 7.43], [6.41, 7.17, 10.86], [2.93, 10.45, 1.14], [10.38, 9.65, 0.78], [6.72, 9.5, 11.54], [5.86, 2.76, 6.56], [3.8, 8.45, 2.2], [6.69, 10.68, 8.24], [0.49, 6.71, 0.13], [8.69, 11.49, 4.71], [10.56, 8.29, 6.54], [11.25, 11.44, 2.25], [9.87, 8.03, 2.48], [0.63, 5.27, 6.98], [7.69, 7.13, 8.86], [1.12, 11.31, 7.46], [5.62, 9.37, 5.33], [3.1, 0.42, 6.54], [3.39, 2.68, 7.12], [1.44, 8.17, 4.67], [1.16, 0.1, 9.84], [2.74, 6.62, 1.0], [1.83, 0.59, 2.24], [7.45, 8.37, 6.51], [10.19, 6.64, 9.13], [7.11, 5.67, 0.93], [5.76, 5.16, 6.01]]}}, "density": {"method": "It's an input.", "g_per_cm3": 2.21}, "pressure": {"method": "The static pressure at that density, in r²SCAN+rVV10 by our DFT code.", "known_error": "It was within 1.5 GPa of VASP's in 19 films. It depends on the quench, and isn't a prediction of a deposited film's stress.", "gpa": -5.4}, "thermal_conductivity": {"method": "Calculated by the harmonic theory of Allen and Feldman, in r²SCAN+rVV10 without spin, by our plane-wave PAW DFT code. That relaxed the cell's atoms again at its volume, to 0.003 eV/Å, and found its force constants by perturbation theory, at 500 eV and the k-point (¼, ¼, ¼). They were interpolated to 4×4×4 wavevectors. The long-ranged forces of the Born charges are left out in this cell, where the filled and empty levels at that k-point, which may be a defect's, lie within 0.5 eV, and the levels there are smeared by 0.05 eV. A mode's diffusivity sums its couplings to the others by the heat flux, and we gave that sum's delta function a Gaussian's standard deviation of 1.3 meV, which is four spacings of the lower half of the modes. The modes have Bose–Einstein statistics, and the structure is frozen at every temperature. Anharmonicity, the long free paths of sound waves, any electrons' heat and a film's interfaces are left out.", "known_error": "It failed its check, and can read far too low. For 17 films of silicon nitride, silicon and carbon at room temperature, it gave a median 0.7 of the measured value, and 0.4 to 1.0 for eight in ten. It told them apart no better than one constant does. Hydrogenated silicon came out at a third of the measured value, and a bulk diamond-like carbon at under a tenth. Three carbon films read 0.8 to 1.5 at room temperature, and 0.4 to 0.9 at 100 K.", "cautions": ["Some of these results are doubtful; see the notes after them."], "at_300_k_w_per_m_k": 0.773, "along_x_y_and_z_at_300_k_w_per_m_k": [0.734, 0.86, 0.724], "by_temperature_w_per_m_k": {"100 K": 0.438, "150 K": 0.593, "200 K": 0.684, "250 K": 0.738, "300 K": 0.773, "400 K": 0.811, "500 K": 0.831, "600 K": 0.842}, "notes_on_the_results": {"cautions": ["In this cell, halving or doubling the Gaussian changes the value at 100 K by 16%."]}}, "run_times": ["r²SCAN+rVV10 relaxation, perturbation theory and Allen–Feldman sums in our DFT code (100 atoms): 528 s on 16 vCPUs (AMD EPYC)."]}